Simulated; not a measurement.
{"material": "amorphous WO₃", "defect": "Cl in place of O", "method": "These results are calculated by density functional theory, in the hybrid HSE06 unless a key names another functional. The film is modelled by 6 periodic cells, with no surface, which were chosen from 7 for a low energy and a wide gap. First the learned potential PET-MAD-S 1.6 quenched them from the melt at about 70 K/ps, with springs to keep hot anions from pairing. r²SCAN then aged each by keeping whichever of over 100 local disturbances lowered it, and r²SCAN+rVV10 relaxed it to zero stress. Plain r²SCAN then relaxed its atoms once more. Each site is a random O atom of a cell. The film only relaxes about the defect, and isn't melted or annealed with it, so an impurity that was there during growth may be bonded otherwise. Our plane-wave PAW DFT code relaxed each charge at fixed volume and spin, first in r²SCAN (500 eV) from distorted starts and from the neighbouring charges' structures, and then in HSE06 (450 eV) from the best of those, at Γ. Spin–orbit coupling and zero-point motion are left out. Charged cells have Kumagai and Oba's correction, and vertical levels that of Gake et al., both in our own code, with the film's dielectric constants from perturbation theory in r²SCAN, at Γ in one to three of its cells.", "known_error": "In our tests, mostly on vacancies, H and main-group guests in oxides and nitrides, a site's thermodynamic level in HSE06 moved by 0.05 eV in VASP at the same structures (root mean square), by 0.2 in a cell four times as large, and by 0.2 with 60% more starts, which moved a mean of six sites by 0.1. Most hardly moved, and a few by 1 eV or more. Those starts moved HSE06's vertical levels by 0.4 eV, and formation energies in both HSE06 and r²SCAN by 0.2, apart from two sites in Si₃N₄. Where we compared them, HSE06's gaps of such cells lay from about 1.5 eV under measured ones (SiO₂ and AlN) to about 1 over (Nb₂O₅), so whether a level near an edge is in a real film's gap isn't settled.", "check_against_measurements": "In HSE06, eleven vertical levels in amorphous oxides were 0.9 eV from measured absorption, photoemission and detrapping energies (root mean square), which misses our bar of 0.6, though an absorption also has the attraction that these leave out. The error in a change was 1.2 eV, against 2.1 for predicting none. HSE06's thermodynamic levels in two silicate glasses failed against redox potentials in melts: under 80% of pairs were in order, and changes were worse than predicting none. A melt compensates each charge and these cells don't, and the errors follow the defect's charge, by about 1 eV for each unit.", "definitions": "A level is the Fermi level at which two relaxed charges are equal in energy, whatever barrier lies between them. A vertical level keeps the atoms of its first charge, and has no attraction between electron and hole. Each method's edges are its own highest filled and lowest empty levels of the same cell with nothing added. They can be tail states, and they and the film's own traps can lie on the miscoordinated atoms that a fast quench leaves. U is the level at which a charge gains an electron less that at which it loses one. It is given only at sites where every carrier is on or beside the defect, so its mean needn't be the difference of the mean levels. A carrier counts as spread if under about half of it lies in a sphere of 15 atoms' volume. So small a cell can't hold a shallow, hydrogen-like state. A state with no unpaired electron is spin-restricted. Each method has its own state of each charge, which is the lowest that it found, except that one with a spread carrier has to be 0.7 eV lower to count, and one with a carrier trapped elsewhere 0.5 eV. Charges that weren't tried can be lower, as the film itself can trap further carriers. A bond is any contact within 0.45 Å of the covalent radii's sum that no third atom bridges at over 80°. Formation energies have the Fermi level at the method's own valence edge, and exchange atoms with Cl₂ molecules and O₂ molecules. They leave out what the glass itself gained, where undoing the defect shows a gain. An atom's spin or share is that in its Voronoi cell.", "charges_tried": ["+1", "0", "−1"], "site": "4 of 6", "place_angstrom": [8.13, 13.72, 4.56], "bonds_of_the_O_that_was_there_in_r2scan": "W at 1.84, W at 2.03 Å", "the_host_cells_atoms_by_number_of_bonds_in_r2scan": {"O": {"1": 19, "2": 57, "3": 5}, "W": {"4": 2, "5": 10, "6": 15}}, "structure_before_relaxing_made_from_the_r2scan_host": {"lattice_angstrom": [[11.431, 1.325, -2.055], [1.124, 13.928, 0.415], [-1.978, 0.511, 13.514]], "positions_angstrom": {"O1": [3.2, 6.25, 3.5], "O2": [7.05, 8.84, 0.23], "O3": [9.49, 2.51, 4.41], "O4": [0.54, 2.2, 6.27], "O5": [6.34, 2.39, -1.17], "O6": [10.69, 13.88, 4.27], "O7": [8.64, 14.05, 0.04], "O8": [5.62, 5.25, 11.25], "O9": [0.98, 9.41, 4.62], "O10": [8.27, 1.35, 2.01], "O11": [3.56, 6.27, 8.43], "O12": [8.55, 11.13, 5.32], "O13": [7.26, 13.14, 9.06], "O14": [10.4, 10.38, 7.37], "O15": [6.37, 2.67, 10.23], "O16": [5.33, 1.61, 7.97], "O17": [4.33, 9.61, 0.04], "O18": [4.48, 1.86, 2.09], "O19": [3.82, 9.11, 11.07], "O20": [3.67, 11.25, 3.36], "O21": [5.76, 5.22, 2.84], "O22": [-1.03, 11.6, 11.12], "O23": [11.24, 13.14, 6.63], "O24": [1.69, 2.3, 2.77], "O25": [0.17, 7.89, 0.88], "O26": [0.58, 6.69, 4.61], "O27": [1.44, 10.35, 10.63], "O28": [2.45, 7.39, 6.14], "O29": [1.41, 13.64, 7.34], "O30": [6.01, 12.01, 4.44], "O31": [4.66, 12.46, 0.79], "O32": [6.53, 11.62, 7.15], "O33": [4.87, 10.56, 9.06], "O34": [4.22, 13.76, 3.25], "O35": [3.7, 3.9, 9.62], "O36": [6.01, 10.63, 2.2], "O37": [5.68, 4.47, 7.84], "O38": [2.9, 1.15, 5.2], "O39": [2.17, 9.23, 2.4], "O40": [11.5, 11.4, 4.9], "O41": [1.48, 4.35, 5.12], "O42": [3.83, 5.21, 6.0], "O43": [-1.5, 8.32, 5.34], "O44": [10.07, 16.51, 0.05], "O45": [10.23, 1.67, 7.07], "O46": [4.93, 12.65, 12.96], "O47": [3.14, -0.08, 7.71], "O48": [6.78, 2.59, 3.75], "O49": [1.82, 11.63, 5.4], "O50": [3.94, 4.29, 1.57], "O51": [3.28, 2.9, 7.21], "O52": [2.55, 8.77, 8.72], "O53": [7.66, 11.94, 13.48], "O54": [3.45, 11.89, 10.87], "O55": [3.1, 14.53, 11.92], "O56": [1.32, 12.4, 12.23], "O57": [5.68, 14.54, 10.8], "O58": [2.41, 15.31, 9.29], "O59": [2.36, 11.25, 8.11], "O60": [0.99, 11.76, 2.71], "O61": [1.59, 10.38, 0.25], "O62": [7.95, 1.19, 8.62], "O63": [6.45, 11.77, 10.97], "O64": [7.92, 1.33, 5.91], "O65": [0.25, 7.52, 7.42], "O66": [6.55, 3.11, 1.23], "O67": [6.94, -0.07, 11.0], "O68": [8.9, 12.85, 7.01], "O69": [6.73, 13.31, 2.24], "O70": [5.19, 7.74, 2.18], "O71": [1.44, 5.14, 7.63], "O72": [2.03, 8.49, -1.16], "O73": [3.29, 6.58, 13.56], "O74": [4.15, 3.15, 4.1], "O75": [2.82, 6.93, 0.98], "O76": [1.2, 6.7, 9.9], "O77": [-1.05, 4.84, 6.06], "O78": [6.34, 14.09, 6.29], "O79": [-0.59, 3.18, 8.2], "O80": [7.76, 10.2, 9.12], "W81": [-0.1, 1.39, 7.91], "W82": [6.54, 11.37, 9.06], "W83": [9.46, 15.22, 4.28], "W84": [5.48, 3.41, 2.76], "W85": [1.13, 11.89, 7.05], "W86": [3.16, 12.92, 12.4], "W87": [1.75, 8.44, 0.72], "W88": [5.01, 3.72, 10.87], "W89": [3.12, 1.65, 3.37], "W90": [6.05, 0.86, 9.54], "W91": [7.59, 1.82, 0.3], "W92": [2.4, 5.95, 5.01], "W93": [10.13, 11.55, 6.18], "W94": [0.28, 10.89, 12.04], "W95": [0.15, 8.14, 5.63], "W96": [5.65, 9.17, 1.14], "W97": [1.84, 7.11, 8.4], "W98": [6.77, 12.91, 12.43], "W99": [3.19, 10.18, 9.94], "W100": [3.9, 1.12, 6.79], "W101": [1.99, 10.71, 3.57], "W102": [5.31, 12.41, 2.5], "W103": [9.91, 14.45, 7.63], "W104": [0.3, 4.03, 6.68], "W105": [4.0, 4.58, 7.75], "W106": [4.41, 6.02, 1.5], "W107": [7.2, 12.54, 5.62], "Cl108": [8.13, 13.72, 4.56]}}, "gap_in_hse06_ev": 3.85, "gap_in_r2scan_ev": 2.79, "levels": [{"charges": "+1/0", "above_valence_edge_in_hse06_ev": 3.45, "below_conduction_edge_in_hse06_ev": 0.4, "above_valence_edge_in_r2scan_ev": 2.67, "notes_on_hse06": ["Here the spin changes on the atoms beside the Cl, and hardly on the Cl itself."]}, {"charges": "0/−1", "above_valence_edge_in_hse06_ev": 3.51, "below_conduction_edge_in_hse06_ev": 0.34, "above_valence_edge_in_r2scan_ev": 2.73, "notes_on_hse06": ["Here a carrier lies mainly on the film's atoms beyond the defect's first neighbours at charge −1, in a trap that the film has anyway or that the defect made."]}], "vertical_levels": [{"from_charge": "0", "to_charge": "+1", "above_valence_edge_in_hse06_ev": 2.22, "below_conduction_edge_in_hse06_ev": 1.64}], "gained_by_the_glass_itself_in_hse06_ev": 0.05, "states_in_hse06": [{"charge": "+1", "unpaired_electrons": 0, "lowest_of_the_charges_tried_at_fermi_levels": "below 3.45 eV", "formation_energy_in_hse06_ev": -1.4, "formation_energy_in_r2scan_ev": -0.52, "correction_included_in_hse06_ev": 0.1, "bonds_of_the_added_Cl": "W at 2.54, W at 2.70, W at 2.93 Å", "unpaired_electrons_tried_in_either_method": [0], "starts": {"HSE06": 3, "r²SCAN": 8}, "largest_force_ev_per_angstrom": 0.022, "relaxed_positions_of_atoms_that_moved_over_0.15_angstrom": {"O1": [3.01, 6.2, 3.48], "O2": [7.8, 8.56, 1.25], "O3": [9.54, 3.04, 4.15], "O4": [0.8, 2.13, 6.54], "O5": [6.38, 2.57, -1.25], "O6": [11.0, 14.38, 4.13], "O7": [8.67, 14.25, 0.08], "O8": [5.79, 5.32, 11.09], "O10": [8.37, 1.64, 1.9], "O12": [8.37, 10.9, 5.69], "O13": [7.17, 13.07, 9.17], "O14": [10.52, 10.65, 7.42], "O17": [5.59, 9.82, 0.03], "O19": [3.63, 8.83, 11.09], "O20": [3.62, 11.07, 3.47], "O22": [-0.82, 11.87, 10.94], "O23": [11.09, 13.26, 6.42], "O25": [0.06, 7.6, 0.75], "O26": [0.42, 6.66, 4.65], "O29": [1.55, 13.63, 7.61], "O30": [5.89, 11.98, 4.72], "O31": [4.66, 12.03, 1.07], "O32": [6.32, 11.52, 7.4], "O33": [4.89, 10.46, 9.32], "O35": [3.89, 3.94, 9.49], "O36": [6.23, 10.52, 2.67], "O37": [5.8, 4.63, 7.62], "O38": [3.07, 1.14, 5.1], "O39": [1.89, 9.35, 2.22], "O40": [11.37, 11.54, 4.82], "O44": [10.04, 16.81, -0.04], "O46": [5.08, 12.68, 13.1], "O47": [3.15, 0.02, 7.59], "O51": [3.45, 2.92, 7.12], "O53": [7.83, 12.24, 13.72], "O54": [3.44, 11.61, 11.08], "O55": [2.84, 13.99, 12.27], "O56": [1.37, 11.72, 12.66], "O58": [2.61, 15.31, 9.63], "O60": [1.05, 11.92, 2.77], "O61": [1.02, 10.1, -0.12], "O62": [7.83, 1.19, 8.44], "O63": [6.56, 11.74, 11.25], "O64": [8.11, 1.37, 5.66], "O66": [6.53, 3.28, 1.16], "O69": [6.63, 13.21, 2.3], "O71": [1.29, 5.2, 7.6], "O72": [2.3, 8.38, -1.1], "O77": [-1.16, 4.61, 6.16], "O78": [6.52, 14.05, 6.3], "O79": [-0.45, 3.11, 8.36], "O80": [7.78, 10.21, 9.34], "W81": [0.19, 1.36, 8.17], "W82": [6.53, 11.32, 9.47], "W83": [9.72, 15.62, 4.19], "W86": [3.28, 12.43, 12.71], "W87": [1.55, 8.37, 0.67], "W88": [5.13, 3.8, 10.79], "W89": [3.18, 1.6, 3.23], "W91": [7.62, 2.09, 0.26], "W92": [2.25, 5.9, 4.99], "W94": [0.16, 10.72, 11.92], "W96": [6.22, 9.1, 1.52], "W98": [6.87, 13.11, 12.66], "W99": [3.15, 9.99, 9.99], "W102": [5.32, 12.26, 2.73], "W105": [4.13, 4.63, 7.63], "W107": [7.05, 12.3, 6.0], "Cl108": [8.54, 13.19, 4.15]}}, {"charge": "0", "unpaired_electrons": 1, "carriers": "on or beside the defect", "lowest_of_the_charges_tried_at_fermi_levels": "above 3.45 eV and below 3.51 eV", "formation_energy_in_hse06_ev": 2.05, "formation_energy_in_r2scan_ev": 2.15, "bonds_of_the_added_Cl": "W at 2.41, W at 2.82, W at 2.97 Å", "atoms_with_most_spin": [{"atom": "W107", "spin": 0.65, "from_the_added_atom_angstrom": 2.4, "bonds": "O at 1.75, O at 1.88, O at 1.94, O at 2.02, O at 2.20, Cl at 2.41 Å"}], "other_minima": [{"uncorrected_energy_over_this_in_hse06_ev": -0.06, "unpaired_electrons": 1, "carriers": "some trapped elsewhere in the film"}, {"uncorrected_energy_over_this_in_hse06_ev": 0.3, "unpaired_electrons": 1}], "unpaired_electrons_tried_in_either_method": [1], "starts": {"HSE06": 5, "r²SCAN": 15}, "largest_force_ev_per_angstrom": 0.026, "relaxed_positions_of_atoms_that_moved_over_0.15_angstrom": {"O1": [2.89, 6.24, 3.46], "O2": [7.79, 8.51, 1.36], "O3": [9.47, 3.16, 3.93], "O4": [0.77, 2.19, 6.48], "O5": [6.34, 2.63, -1.3], "O6": [11.03, 14.47, 4.09], "O7": [8.51, 14.24, 0.04], "O8": [5.89, 5.35, 11.09], "O10": [8.22, 1.57, 1.89], "O11": [3.53, 6.17, 8.24], "O12": [8.57, 10.84, 5.87], "O13": [7.4, 13.1, 9.23], "O14": [10.62, 10.94, 7.79], "O17": [5.63, 9.75, 0.05], "O19": [3.77, 8.73, 11.09], "O20": [3.56, 11.01, 3.44], "O22": [-0.63, 12.04, 10.9], "O23": [11.18, 13.34, 6.39], "O24": [1.62, 2.15, 2.76], "O25": [0.06, 7.55, 0.63], "O26": [0.34, 6.72, 4.73], "O27": [1.54, 10.17, 10.42], "O28": [2.3, 7.38, 6.1], "O29": [1.62, 13.67, 7.6], "O30": [5.9, 11.98, 4.73], "O31": [4.63, 11.99, 1.06], "O32": [6.5, 11.56, 7.47], "O33": [5.05, 10.38, 9.31], "O34": [4.16, 13.63, 3.32], "O35": [4.06, 3.96, 9.42], "O36": [6.17, 10.48, 2.7], "O37": [5.85, 4.61, 7.41], "O38": [3.02, 1.08, 5.15], "O39": [1.77, 9.41, 2.09], "O40": [11.43, 11.54, 4.92], "O41": [1.26, 4.34, 5.12], "O42": [3.69, 5.22, 5.84], "O43": [-1.59, 8.45, 5.5], "O44": [9.96, 16.74, -0.02], "O45": [10.33, 1.87, 7.13], "O47": [3.25, -0.1, 7.6], "O51": [3.52, 2.89, 7.05], "O52": [2.75, 8.7, 8.59], "O53": [7.73, 12.21, 13.69], "O54": [3.54, 11.5, 11.07], "O55": [2.68, 13.83, 12.19], "O56": [1.4, 11.46, 12.6], "O58": [2.74, 15.42, 9.53], "O60": [1.01, 11.97, 2.75], "O61": [0.94, 10.0, -0.39], "O62": [7.88, 1.29, 8.41], "O63": [6.54, 11.81, 11.18], "O64": [8.2, 1.43, 5.62], "O65": [0.24, 7.74, 7.52], "O66": [6.38, 3.2, 1.15], "O67": [6.95, 0.04, 11.13], "O69": [6.59, 13.18, 2.33], "O71": [1.2, 5.26, 7.56], "O72": [2.33, 8.27, -1.2], "O77": [-1.26, 4.68, 6.18], "O78": [6.57, 14.09, 6.3], "O79": [-0.47, 3.12, 8.32], "O80": [7.94, 10.24, 9.38], "W81": [0.28, 1.39, 8.11], "W82": [6.66, 11.32, 9.34], "W83": [9.72, 15.65, 4.15], "W86": [3.23, 12.33, 12.69], "W87": [1.51, 8.37, 0.55], "W88": [5.22, 3.83, 10.79], "W91": [7.51, 2.03, 0.24], "W92": [2.18, 5.93, 4.99], "W93": [10.12, 11.66, 6.3], "W94": [0.18, 10.58, 11.69], "W96": [6.2, 9.06, 1.56], "W98": [6.82, 13.07, 12.58], "W99": [3.34, 9.9, 9.99], "W100": [4.06, 1.05, 6.69], "W101": [1.83, 10.71, 3.51], "W102": [5.27, 12.23, 2.73], "W103": [10.04, 14.63, 7.58], "W105": [4.18, 4.57, 7.52], "W107": [7.18, 12.29, 5.88], "Cl108": [8.64, 13.05, 4.13]}}, {"charge": "−1", "unpaired_electrons": 2, "carriers": "some trapped elsewhere in the film", "lowest_of_the_charges_tried_at_fermi_levels": "above 3.51 eV", "formation_energy_in_hse06_ev": 5.57, "formation_energy_in_r2scan_ev": 4.88, "correction_included_in_hse06_ev": -0.05, "bonds_of_the_added_Cl": "W at 2.55, W at 2.79, W at 2.86 Å", "atoms_with_most_spin": [{"atom": "W103", "spin": 0.66, "from_the_added_atom_angstrom": 3.9, "bonds": "O at 1.75, O at 1.90, O at 1.94, O at 2.03, O at 2.04, O at 2.09 Å"}, {"atom": "W90", "spin": 0.41, "from_the_added_atom_angstrom": 6.3, "bonds": "O at 1.72, O at 1.93, O at 1.94, O at 1.96, O at 1.99, O at 2.13 Å"}, {"atom": "W98", "spin": 0.2, "from_the_added_atom_angstrom": 5.0, "bonds": "O at 1.67, O at 1.86, O at 1.92, O at 1.93, O at 2.00, O at 2.65 Å"}], "other_minima": [{"uncorrected_energy_over_this_in_hse06_ev": 0.05, "unpaired_electrons": 2}, {"uncorrected_energy_over_this_in_hse06_ev": 0.29, "unpaired_electrons": 0}], "unpaired_electrons_tried_in_either_method": [0, 2], "starts": {"HSE06": 6, "r²SCAN": 22}, "largest_force_ev_per_angstrom": 0.037, "relaxed_positions_of_atoms_that_moved_over_0.15_angstrom": {"O1": [3.04, 6.23, 3.5], "O2": [7.76, 8.51, 1.22], "O3": [9.52, 3.11, 4.02], "O4": [0.76, 2.13, 6.51], "O5": [6.36, 2.53, -1.25], "O6": [11.03, 14.42, 4.12], "O7": [8.62, 14.2, 0.09], "O8": [5.76, 5.33, 11.14], "O10": [8.24, 1.56, 1.94], "O12": [8.4, 10.83, 5.7], "O13": [7.16, 13.01, 9.15], "O14": [10.54, 10.64, 7.41], "O17": [5.54, 9.78, 0.02], "O19": [3.72, 8.83, 11.06], "O20": [3.63, 11.07, 3.49], "O22": [-0.78, 11.82, 10.94], "O23": [11.08, 13.26, 6.4], "O25": [0.02, 7.64, 0.8], "O27": [1.41, 10.2, 10.57], "O29": [1.58, 13.64, 7.62], "O30": [5.92, 11.92, 4.69], "O31": [4.67, 12.03, 1.09], "O32": [6.35, 11.44, 7.36], "O33": [4.88, 10.5, 9.27], "O35": [3.86, 3.96, 9.5], "O36": [6.25, 10.51, 2.63], "O37": [5.8, 4.59, 7.65], "O38": [3.13, 1.16, 5.14], "O39": [1.89, 9.38, 2.25], "O40": [11.39, 11.5, 4.82], "O44": [10.02, 16.72, 0.02], "O45": [10.21, 1.84, 7.05], "O46": [5.07, 12.61, 13.12], "O48": [6.76, 2.74, 3.67], "O51": [3.45, 2.94, 7.14], "O53": [7.83, 12.17, 13.77], "O54": [3.43, 11.59, 11.09], "O55": [2.88, 13.99, 12.3], "O56": [1.37, 11.74, 12.67], "O58": [2.55, 15.33, 9.7], "O60": [1.06, 11.95, 2.81], "O61": [1.02, 10.11, -0.1], "O63": [6.57, 11.66, 11.28], "O64": [8.1, 1.4, 5.59], "O66": [6.47, 3.25, 1.14], "O72": [2.26, 8.35, -1.06], "O73": [3.2, 6.73, 13.56], "O75": [2.72, 7.0, 1.08], "O77": [-1.1, 4.62, 6.12], "O78": [6.49, 13.98, 6.29], "O79": [-0.41, 3.19, 8.35], "O80": [7.8, 10.18, 9.32], "W81": [0.14, 1.37, 8.2], "W82": [6.56, 11.31, 9.5], "W83": [9.72, 15.63, 4.22], "W86": [3.28, 12.42, 12.74], "W87": [1.52, 8.4, 0.71], "W91": [7.56, 2.02, 0.28], "W94": [0.18, 10.71, 11.92], "W96": [6.19, 9.09, 1.5], "W98": [6.89, 13.04, 12.69], "W99": [3.18, 10.01, 10.0], "W102": [5.34, 12.27, 2.76], "W105": [4.12, 4.63, 7.64], "W107": [7.06, 12.26, 6.0], "Cl108": [8.61, 13.08, 4.13]}}]}